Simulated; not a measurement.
{"formula": "CsLi2AcBi2", "space_group": "P-3m1", "property": "band gap", "method": {"name": "HSE06, without phonons or spin–orbit coupling, but for the values that name the coupling", "program": "dft", "known_error": "In our tests on 56 compounds of Tl, Pb or Bi, HSE06 without spin–orbit coupling missed the measured gap by 0.5 eV on average, and was usually too wide."}, "notes": ["The change that spin–orbit coupling makes to the gap is from HSE06 made self-consistent with it.", "The gap with the coupling is the one to compare with measurement.", "In our tests on 16 gaps under 4 eV, HSE06 with the coupling was 0.2 eV narrower than measured on average, and it can be 1 eV narrower in an ionic crystal.", "The remaining notes are on the crystal's structure and ground state.", "The ground state's two gaps alone don't show whether spin–orbit coupling has inverted the bands."], "caution": "Some of these results are doubtful; see the notes after them.", "values": {"band_gap_eV": 1.11, "gap_type": "indirect", "valence_top_at": "Γ", "conduction_bottom_at": "M", "least_direct_gap_eV": 1.22, "least_direct_gap_at": "Γ", "band_gap_with_spin_orbit_eV": 0.51, "least_direct_gap_with_spin_orbit_eV": 0.58}, "structure": {"cell": {"a": 4.924, "c": 9.961}, "sites": [["Cs", "1a", 0, 0, 0], ["Li", "2d", "1/3", "2/3", 0.2743], ["Ac", "1b", 0, 0, 0.5], ["Bi", "2d", "1/3", "2/3", 0.7039]], "relaxed_in": "r²SCAN+rVV10", "starting_structure": "a calculated one from the Alexandria database"}, "ground_state": {"method": "r²SCAN+rVV10", "program": "dft", "energy_above_hull_meV_per_atom": 0, "band_gap_eV": 0.97, "band_gap_with_spin_orbit_eV": 0.44, "magnetic_order": "none"}, "notes_on_the_results": {"notes": ["In so narrow a gap the coupling may have inverted the bands, which this calculation doesn't check."]}, "run_times": {"this_property": ["HSE06 single point (6 atoms, 72 k-points): 9 s on 16 vCPUs (AMD EPYC).", "HSE06+SOC single point (6 atoms, 72 k-points): 48 min on 32 vCPUs (Intel Xeon).", "Together these used 26 vCPU-hours."]}}